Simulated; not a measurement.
{"formula": "ThOs2Ge2", "space_group": "I4/mmm", "property": "orbital make-up of the electronic states", "method": {"name": "r²SCAN, with Löwdin's projections of the states", "program": "our DFT code", "known_error": "In our tests on 61 crystals, our DFT code and VASP agreed within 0.05 eV on a centre and 1 point on a share nine times in ten, but another choice of orbitals often changes a share by 10 to 60% of itself, and typically moves a centre by 0.1 eV, or by 0.3 for an early metal's d and 0.7 for a metal's p."}, "notes": ["Our DFT code projects the states on free atoms' orbitals, made orthogonal by Löwdin's method, and our own script averages over energy, so counts and shares are approximate.", "A shell's centre is the mean energy of the middle 80% of its filled states, over all its element's atoms, and its marks are the means around their 10% and 90% points. Its count includes its share of the bonds, so a formally empty shell has one too.", "Energies are from the Fermi level, and states are counted down to −12 eV, or −17 for Th 6d, Ge 4s and Ge 4p. A shell may have gaps between its marks, so its centre is a mean and needn't be a level. Weight in a distant band can pull a mark far out, and the centre too.", "Densities of states are of both spins, and are converged to about 5%, except beside narrow peaks and in dips. Those at the Fermi level are averaged over about 0.1 eV, so beside a steep edge they take in its tail.", "The rest of the states lies in shells that aren't named, such as most elements' outer s, or in no orbital, as between the atoms. Most metals' empty p shells aren't projected on, so their neighbours' counts and shares take in part of that weight.", "The d shell of Th is wide enough to take in part of the neighbours' states, so its weight in the filled states and at the Fermi level can be too high.", "The f shell of Th is empty in the free atom, so its count is mixed in from other states, and its weight in the filled states and at the Fermi level depends much on the projection.", "These states are calculated without spin–orbit coupling, which would split Os 5d, Th 5f and Th 6d."], "structure": {"cell": {"a": 4.305, "c": 9.925}, "sites": [["Th", "2a", 0, 0, 0], ["Os", "4d", 0, 0.5, 0.25], ["Ge", "4e", 0, 0, 0.3699]], "relaxed_in": "r²SCAN", "starting_structure": "a calculated one from the Materials Project"}, "values": {"filled_shells": {"Th 6d": {"electrons_per_atom": 2.7, "centre_eV": -2.98, "lower_mark_eV": -8.1, "upper_mark_eV": -0.5}, "Th 5f": {"electrons_per_atom": 0.6, "centre_eV": -1.93, "lower_mark_eV": -5.1, "upper_mark_eV": -0.2}, "Os 5d": {"electrons_per_atom": 7.2, "centre_eV": -2.58, "lower_mark_eV": -5.4, "upper_mark_eV": -0.8}, "Ge 4s": {"electrons_per_atom": 1.3, "centre_eV": -9.77, "lower_mark_eV": -11.1, "upper_mark_eV": -5.2}, "Ge 4p": {"electrons_per_atom": 2.8, "centre_eV": -4.07, "lower_mark_eV": -6.7, "upper_mark_eV": -1.5}}, "states_at_the_fermi_level_per_eV_per_atom": 0.5, "mean_states_per_eV_per_atom_in_ranges_from_the_fermi_level": {"−1.5 to 0 eV": 0.77, "−0.3 to 0 eV": 0.56, "0 to 0.3 eV": 0.39, "0 to 1.5 eV": 0.39}, "shares_at_the_fermi_level_percent": {"Os 5d": 42, "Th 6d": 21, "Ge 4p": 12, "Th 5f": 11, "Ge 4s": 2, "the rest": 12}, "states_at_the_fermi_level_per_eV_per_atom_of_its_element": {"Th 6d": 0.52, "Th 5f": 0.28, "Os 5d": 0.53, "Ge 4s": 0.025, "Ge 4p": 0.15}}, "ground_state": {"method": "r²SCAN", "program": "our DFT code", "energy_above_hull_meV_per_atom": 11, "magnetic_order": "none"}, "notes_on_the_results": {"notes": ["Within 1.5 eV of the Fermi level the density of states, per eV and atom and averaged over about 0.1 eV, is highest (1.19) at the lower end of that range. Within 1.5 eV of the Fermi level it is lowest (0.30) at +0.55 eV."]}, "run_times": {"this_property": ["Our DFT code, r²SCAN single point with density of states (5 atoms, 9×9×9 k-mesh, 17×17×17 k-mesh for the density of states): 22 s on 4 vCPUs (AMD EPYC)."]}}